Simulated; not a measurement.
{"formula": "In7GaO12", "space_group": "C2/c", "property": "large polarons", "method": {"name": "r²SCAN, by Fröhlich's model and Feynman's solution of it, from the band masses, the Born charges and the vibrations at Γ", "program": "dft", "known_error": "In our tests on six simple semiconductors and halides, the electrons' coupling lay within 20% of the value that follows from measurements in five (listed by Devreese, arXiv:cond-mat/0004497) and was half of it in CuCl (whose measured phonon we took from memory), and holes, edges of d or f bands and compounds of Pb, Bi or Po weren't tested."}, "notes": ["Spin–orbit coupling is left out. Where an edge is made of the levels of In, other than s levels, it can change that carrier's mass severalfold, and the other values change with the mass.", "Masses are in electron masses, at the polar phonons' energy from each band edge, and α is the Fröhlich coupling. The model leaves out short-range forces, which can trap a carrier whatever its α.", "Here k is in the reciprocal vectors of the cell that is given.", "The remaining notes are on the crystal's structure and ground state.", "The gap of an oxide of Zn, Cd, In or tetravalent Sn in r²SCAN is often half the real one."], "structure": {"cell": {"a": 14.171, "b": 10.045, "c": 10.043, "beta": 134.84}, "sites": [["In", "4a", 0, 0, 0], ["In", "4e", 0, 0.2204, 0.25], ["In", "4e", 0, 0.7093, 0.25], ["In", "8f", 0.2148, 0.2512, 0.7178], ["In", "8f", 0.2446, 0.4973, 0.5299], ["Ga", "4b", 0, 0.5, 0], ["O", "8f", 0.0841, 0.3729, 0.4545], ["O", "8f", 0.098, 0.1341, 0.7419], ["O", "8f", 0.1269, 0.3665, 0.0392], ["O", "8f", 0.1336, 0.4155, 0.7617], ["O", "8f", 0.1346, 0.1396, 0.2293], ["O", "8f", 0.1398, 0.0983, 0.5065]], "relaxed_in": "r²SCAN", "starting_structure": "an ordered model of a disordered alloy, made by putting other elements into a structure from the Materials Project or the Crystallography Open Database and relaxing it with the learned potential PET-OMat"}, "values": {"electron_frohlich_coupling": 0.903, "electron_polaron_binding_meV": 64, "electron_polaron_mass_m_e": 0.25, "hole_frohlich_coupling": null, "hole_polaron_binding_meV": null, "hole_polaron_mass_m_e": null, "mean_longitudinal_polar_phonon_meV": 70}, "ground_state": {"method": "r²SCAN", "program": "dft", "energy_above_hull_meV_per_atom": 19, "magnetic_order": "none"}, "notes_on_the_results": {"notes": ["ε∞ is 4.30 and ε₀ is 10.9, and 1/ε∞ − 1/ε₀, as a mean over directions, is 0.141. The longitudinal polar modes that screen most lie between 63 and 78 meV.", "Electrons, at Γ: the conductivity mass is 0.21, and α uses ⟨√m⟩² = 0.21. Summed over the polar modes, α is 0.90, and with a mean phonon of 70 meV the length √(ħ/2mω) is 16.2 Å. The polaron is bound by 63.6 meV, and its mass is 0.25.", "Holes, at a point near k = (0, 0, 0.3): the conductivity mass is 6.0, and α uses ⟨√m⟩² = 5.8. Summed over the polar modes, α is 4.74, and with a mean phonon of 70 meV the length √(ħ/2mω) is 3.1 Å. The polaron is bound by 354 meV, and its mass is 25. With the band's anisotropy, the coupling adds to the polaron's mass, to first order, as α = 5.67 would in a round band. By direction and band, the masses run from about 2.3 to 19 or more, so one mass stands for them only roughly. The polaron's mass is unsure, since at so strong a coupling it rises steeply with any error in α, and the carrier may trap itself. Many carriers would lie further from the edge than the band was followed, so the conductivity mass and the polaron's mass are rough. None of these numbers for the holes counts as a value, since in some directions their band turns back short of the energy at which its mass is fitted, so that the fitted masses jump from one direction to the next, and since in r²SCAN another valley at a point near k = (0, 0.27, 0), or a flat stretch of the band, lies within 0.05 eV of their edge, and the model leaves that out.", "Each band within 0.12 eV of an edge is calculated out to 0.4 Å⁻¹ from it, and interpolated smoothly between the calculated directions. The conductivity mass is from the carriers' mean squared speed in those bands, by Boltzmann's weights. Their kT is set to two fifths of the phonons' energy, so that a parabolic band's current would be carried at that energy.", "For the coupling and the range of masses, a band is taken as a parabola in each direction, which understates α and the polaron's mass where it flattens further out. Where it doesn't reach the phonons' energy, the parabola is fitted where it comes nearest to that, and is rough. In the coupling, a split-off band counts by its Boltzmann factor at 300 K, or is left out if it's over 0.04 eV away and flat in some direction. A polaron's mass is the conductivity mass times the factor that Feynman's whole solution gives for the ellipsoid that best fits its band."]}, "run_times": {"this_property": ["r²SCAN DFPT Γ-point phonons, permittivity and Born charges with their ground state (40 atoms, 3×3×3 k-mesh, 3×3×3 k-mesh for the density and further k-points of its own for the field's response): 6.8 min on 16 vCPUs (AMD EPYC).", "r²SCAN single point with band energies, 5 runs (40 atoms, 24 k-points): from 11 s (bands at 5 k-points) to 66 s (bands at 196 k-points) on 16 vCPUs (AMD EPYC), summing to 2.4 min.", "Together these used 2.4 vCPU-hours."]}}